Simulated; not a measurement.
{"formula": "Hf2MoRu", "space_group": "P4/mmm", "property": "relaxed structure and formation energy", "method": {"name": "r²SCAN", "program": "dft", "known_error": "On alloys and other crystals with few anions or none in our tests, it missed measured formation enthalpies by 0.05 eV per atom and volumes by 1.5% on average. Its competing phases and elements may have used any of our builds. Put on one zero, their energies agreed within 0.13 meV per atom in nine of ten, but about one magnetic run in fifty ended in another state."}, "notes": ["A learned potential took the relaxation's first steps, and DFT finished it. No distortion of lower symmetry was looked for, except any that an order of spins or orbitals brings, so the crystal may be unstable against one.", "The values with spin–orbit coupling rest on a further run, with no atom moved. All the others leave it out.", "The hull is built from a list of measured and predicted phases of these elements, in the same method. Most of those were relaxed by a learned potential and then loosely by DFT, which in a few left the potential's cell as it was.", "In our tests the cohesive energies of 22 transition metals missed by 0.4 eV per atom on average, and a compound carries its elements' errors in proportion.", "The states at the Fermi level are averaged over about 0.1 eV.", "The formation energy is relative to hcp Hf, bcc Mo and hcp Ru.", "Our list of phases has no other structure of this formula, so none was compared."], "structure": {"cell": {"a": 3.249, "c": 6.626}, "sites": [["Hf", "2g", 0, 0, 0.2557], ["Mo", "1c", 0.5, 0.5, 0], ["Ru", "1d", 0.5, 0.5, 0.5]], "relaxed_in": "r²SCAN", "before_relaxation": {"source": "a calculated one from the Alexandria database", "space_group": "P4/mmm", "cell": {"a": 3.264, "c": 6.643}, "sites": [["Hf", "2g", 0, 0, 0.2555], ["Mo", "1c", 0.5, 0.5, 0], ["Ru", "1d", 0.5, 0.5, 0.5]]}}, "values": {"formation_energy_eV_per_atom": -0.408, "energy_above_hull_meV_per_atom": 86, "cohesive_energy_eV_per_atom": 6.57, "band_gap_eV": 0.0, "states_at_fermi_level_per_eV_per_atom": 0.73, "unenhanced_sommerfeld_coefficient_mJ_per_K2_per_mol_of_atoms": 1.72, "density_g_per_cm3": 13.16, "volume_Å3_per_atom": 17.48, "magnetic_order": "none", "formation_energy_with_spin_orbit_eV_per_atom": -0.416, "band_gap_with_spin_orbit_eV": 0.0, "states_at_fermi_level_with_spin_orbit_per_eV_per_atom": 0.75, "dimensions_of_bonding": 3, "is_polar": false, "nearest_neighbours_Å": {"Hf–Ru": 2.81, "Hf–Mo": 2.85}, "neighbours": {"Hf": "4 Ru at 2.81 Å, 4 Mo at 2.85 Å and 6 Hf (1 at 3.24, 4 at 3.25 and 1 at 3.39 Å)", "Mo": "8 Hf at 2.85 Å, 4 Mo at 3.25 Å and 2 Ru at 3.31 Å", "Ru": "8 Hf at 2.81 Å, 4 Ru at 3.25 Å and 2 Mo at 3.31 Å"}, "lowest_mixture_of_other_formulas": [{"formula": "HfRu", "space_group": "Pm-3m", "share_of_atoms": 0.5, "formation_energy_eV_per_atom": -0.864, "structure_is_from": "the Materials Project"}, {"formula": "HfMo2", "space_group": "Fd-3m", "share_of_atoms": 0.375, "formation_energy_eV_per_atom": -0.166, "structure_is_from": "the Materials Project"}, {"formula": "Hf", "share_of_atoms": 0.125}], "energy_above_that_mixture_meV_per_atom": 86}, "notes_on_the_results": {"notes": ["No lower state came from starting with parallel or opposed spins."]}, "run_times": {"relaxation_and_ground_state": ["The learned potential PET-MAD, first guess at the structure, which DFT may not use (4 atoms): 12 s on 4 vCPUs (AMD EPYC).", "r²SCAN single point, 10 runs: from 4 s (4 atoms, 486 k-points, light settings) to 19 s (8 atoms, 256 k-points, spin-polarised, light settings) on 4 vCPUs (AMD EPYC), summing to 98 s.", "r²SCAN relaxation (4 atoms, 512 k-points, 5 steps): 8 s on 4 vCPUs (AMD EPYC).", "r²SCAN relaxation (4 atoms, 2,800 k-points, 4 steps): 11 s on 16 vCPUs (Intel Xeon).", "r²SCAN single point with band energies (4 atoms, 576 k-points, bands at 269 k-points): 12 s on 4 vCPUs (AMD EPYC).", "r²SCAN single point with density of states (4 atoms, 2,000 k-points): 16 s on 4 vCPUs (AMD EPYC).", "r²SCAN+SOC single point with density of states (4 atoms, 2,000 k-points): 15 s on 16 vCPUs (AMD EPYC).", "Together these used 17 vCPU-minutes."]}}